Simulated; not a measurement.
{"formula": "Ga2S3", "space_group": "P6_1", "property": "point defect", "of": {"defect": "Sn on Ga's site", "site": ["Ga", "6a", 0.0055, 0.3316, 0]}, "method": {"name": "r²SCAN supercell at one k-point, searched from several starting structures in PBEsol, corrected for its size, and set against HSE06's band edges", "program": "VASP 6.6.1, with our DFT code for the band edges and the permittivity, and pydefect 0.10.1 for the correction", "known_error": "Twenty donors' levels were 0.15 eV from measured ones on average, but the seven deeper than 0.1 eV were 0.4 off and the worst 1.4; formation energies were 0.5 eV off for Schottky and Frenkel pairs, nearly all in halides, and a like calculation of neutral oxygen vacancies was 0.8 eV off."}, "notes": ["The remaining notes are on the crystal's structure and ground state.", "The gap in r²SCAN is typically 20 to 30% too narrow, by our tests."], "caution": "Some of these results are doubtful; see the notes after them.", "structure": {"cell": {"a": 6.477, "c": 18.14}, "sites": [["Ga", "6a", 0.0055, 0.3316, 0], ["Ga", "6a", 0.0183, 0.364, 0.6636], ["S", "6a", 0.0014, 0.3457, 0.872], ["S", "6a", 0.0149, 0.3337, 0.5363], ["S", "6a", 0.0138, 0.6744, 0.7113]], "relaxed_in": "r²SCAN", "starting_structure": "a calculated one from the Materials Cloud three-dimensional crystals database, as copied in the data set Massive Atomic Diversity"}, "values": {"host_band_gap_eV": 2.93, "stable_charges": [1, -1], "further_charges_may_be_stable": true, "transition_levels": [{"charges": "+1/-1", "above_valence_band_eV": 1.76, "below_conduction_band_eV": 1.17}], "formation_energy_with_fermi_level_at_valence_band_top_eV": {"+1": -0.39, "0": 1.38, "-1": 3.13}, "formation_energy_with_fermi_level_in_mid_gap_eV": 1.08, "growth_for_these_energies": {"favours_the_defect": "most", "chemical_potentials_from_elements_at_0_K_eV": {"Sn": -0.91, "Ga": -1.61}, "in_equilibrium_with": ["solid SnS₂ from the Materials Project", "solid Ga₄SnS₇"]}, "capture_of_a_carrier": {"charge_before": -1, "captures": "hole", "zero_phonon_line_eV": 1.76, "relaxation_energy_eV": 0.74, "mean_phonon_energy_meV": null, "huang_rhys_factor": null, "classical_barrier_to_nonradiative_capture_eV": null, "emission_peak_if_radiative_eV": 1.01, "emission_width_at_300_K_eV": 0.47}}, "ground_state": {"method": "r²SCAN", "program": "our DFT code", "energy_above_hull_meV_per_atom": 0, "magnetic_order": "none"}, "notes_on_the_results": {"notes": ["Charges from +1 to −1 were calculated, in a supercell of 90 atoms whose images lie 11.2 Å apart. There, at one mean-value k-point, away from Γ, VASP relaxed 13 defect structures with PBEsol, and then, with r²SCAN, the best at each charge that the defect held. A relaxation stops, often at its first step in the second functional, once it is predicted to gain under 4 meV more in the first or 8 meV in the second, and that gain is counted. One that runs out of steps may have up to 50 meV left. The size correction (after Kumagai and Oba) uses a static permittivity of 8.5 to 10.9 by axis. Of two sites it is on the one that is lowest at a charge of +1, by 0.04 eV in PBEsol. Its other charges were started only there, and on another site its levels may differ.", "Aligned by the mean electrostatic potential, HSE06's valence-band top lies 0.42 eV below r²SCAN's, and its conduction-band bottom 0.20 eV above r²SCAN's, whose gap is 2.31 eV with the supercell's settings. Unless it is said below, a deep level stays put while those edges move, so its depth changes by that edge's shift.", "The level (+1/−1) takes more than one electron at once, but there the charge 0 lies 0.00 eV higher, so near that a negative U isn't shown.", "At a charge of +1, it has 4 S at 2.34 to 2.45 Å, where Ga had 4 S at 2.20 to 2.33 Å. At a charge of −1, it has 4 S at 2.44 to 2.90 Å, where Ga had 4 S at 2.20 to 2.33 Å (of which 1 S is now 3.98 Å away), and lies 1.7 Å off the site.", "At a charge of −1 the defect can capture a hole from the valence-band top, which frees 1.76 eV. The atoms then rearrange, by 20.7 amu^½ Å in mass-weighted distance, and give 0.74 eV to phonons, so the emission peaks at 1.01 eV. Of that relaxation, 0.08 eV is the correction for the cell's size, mostly for the ions' polarisation beyond it. The motion and its forces are only those within the cell. An atom moves by 1.5 Å or more, so that distance is too long if a like site lies nearer. By the forces that set off that motion, the phonons' mean energy is 21 meV, and so the Huang–Rhys factor is 35. That makes the band 0.30 eV wide at half its height in the cold, and 0.47 eV at 300 K. The two states' parabolas cross 0.34 eV up, which is the classical barrier to capture without light. Any error in HSE06's gap passes into these energies. This capture is at the level (0/−1), 1.76 eV above the valence-band top and 1.17 eV below the conduction-band bottom. That isn't among the levels above, since the state at a charge of 0 misses being stable by 0.00 eV where it comes nearest. In that state, with one unpaired electron and 82% of the atoms' spin on one Sn and three S, it has 4 S at 2.45 to 2.69 Å, where Ga had 4 S at 2.20 to 2.33 Å, and lies 0.3 Å off the site. One pair of parabolas doesn't describe so long a move, so the phonons' energy, the Huang–Rhys factor and the barrier can't be trusted. In our tests in GaN, this method's emission peaks were 0.15 to 0.9 eV too low.", "With the Fermi level less than 0.39 eV above the valence-band top its energy is below zero, so it would form until it had pushed the Fermi level back.", "Only the nearest neighbours are listed, so longer bonds may be left out. HSE06 often makes so wide a gap too narrow, by a few tenths of an eV or, in the widest, by over 2 eV, so levels may lie further from one edge or both than is given, and one just inside the true gap may be missed. The edges' error also passes into the formation energies of charged states, and of those with a shallow or localised carrier."]}, "run_times": {"this_property": ["Our DFT code, r²SCAN single point (30 atoms, 32 k-points): 25 s on 4 vCPUs (AMD EPYC).", "Our DFT code, HSE06 single point with band energies (30 atoms, 32 k-points, bands at 2 k-points): 3.2 min on 32 vCPUs (AMD EPYC).", "Our DFT code, r²SCAN single point with band energies (30 atoms, 50 k-points, bands at 4 k-points): 13 s on 16 vCPUs (AMD EPYC).", "Our DFT code, r²SCAN DFPT Γ-point phonons, permittivity and Born charges with their ground state (30 atoms, 50 k-points, further k-points of its own for the field's response): 4.8 min on 16 vCPUs (AMD EPYC).", "pydefect, finite-size charge corrections, 13 runs: 2 to 3 s each on 4 vCPUs, summing to 31 s.", "Its runs, timed or not, include those on the perfect crystal, and any on an element, but not those behind its hull of competing phases."]}}